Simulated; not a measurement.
{"formula": "V3O2(BO3)", "space_group": "P2_12_12", "property": "orbital make-up of the electronic states", "method": {"name": "r²SCAN+U (U = 1 eV on V), with Löwdin's projections of the states", "program": "our DFT code", "known_error": "In our tests on eleven compounds of Cr to Ni, VASP's U, which acts on other orbitals than our DFT code's, gave the d states 1 to 9 points more of the valence edge, in one made the lowest empty state another band's, and moved the d states' centre up by up to 0.4 eV and the anion's p down by up to 0.6 in the five where those were compared, while another choice of orbitals often changes a share by 10 to 60% of itself."}, "notes": ["Our DFT code projects the states on free atoms' orbitals, made orthogonal by Löwdin's method, and our own script averages over energy, so counts and shares are approximate.", "A shell's centre is the mean energy of the middle 80% of its filled states, over all its element's atoms, and its marks are the means around their 10% and 90% points. Its count includes its share of the bonds, so a formally empty shell has one too.", "What a shell has below the lowest energy that is counted, as in the 2s bands of N, O and F, is left out, so its count can be short.", "Energies are from the valence-band top, and states are counted down to −12 eV. A shell may have gaps between its marks, so its centre is a mean and needn't be a level. Weight in a distant band can pull a mark far out, and the centre too.", "The U lowers the filled states of the shell that it acts on and raises the empty ones, so these figures depend on its size.", "The shares of the highest filled and the lowest empty state are means over any states that are degenerate with them. Those within 0.3 eV can differ, since a flatter band nearby can outweigh that state.", "The rest of the states lies in shells that aren't named, such as most elements' outer s, or in no orbital, as between the atoms. Most metals' empty p shells aren't projected on, so their neighbours' counts and shares take in part of that weight.", "The remaining notes are on the crystal's structure and ground state.", "In our tests on oxides, the gap in r²SCAN with a U missed measured ones by 0.5 eV on average, and was about as often too wide as too narrow.", "r²SCAN+U can choose the wrong magnetic order, or give one to a crystal that really has none."], "caution": "The crystal's structure or ground state is in some doubt; see the notes after the results.", "values": {"filled_shells": {"V 3d": {"electrons_per_atom": 3.4, "centre_eV": -1.82, "lower_mark_eV": -6.4, "upper_mark_eV": -0.1}, "B 2p": {"electrons_per_atom": 1.0, "centre_eV": -7.71, "lower_mark_eV": -8.5, "upper_mark_eV": -5.4}, "O 2p": {"electrons_per_atom": 5.0, "centre_eV": -5.77, "lower_mark_eV": -8.6, "upper_mark_eV": -4.0}}, "shares_within_0.3_eV_of_the_valence_band_top_percent": {"V 3d": 90, "O 2p": 8, "the rest": 1}, "shares_within_0.3_eV_of_the_conduction_band_bottom_percent": {"V 3d": 86, "O 2p": 12, "the rest": 2}, "shares_of_the_highest_filled_state_percent": {"V 3d": 88, "O 2p": 11, "the rest": 1}, "shares_of_the_lowest_empty_state_percent": {"V 3d": 88, "O 2p": 9, "the rest": 3}}, "structure": {"cell": {"a": 9.474, "b": 12.498, "c": 3.005}, "sites": [["V", "2a", 0, 0, 0.0171], ["V", "2b", 0, 0.5, 0.46], ["V", "4c", 0.0012, 0.7806, 0.4871], ["V", "4c", 0.2432, 0.6119, 0.986], ["B", "4c", 0.2259, 0.3601, 0.9882], ["O", "4c", 0.114, 0.641, 0.4892], ["O", "4c", 0.115, 0.0755, 0.5171], ["O", "4c", 0.1286, 0.8598, 0.991], ["O", "4c", 0.1534, 0.4557, 0.965], ["O", "4c", 0.1536, 0.2642, 0.9901]], "relaxed_in": "r²SCAN+U (U = 1 eV on V)", "starting_structure": "a calculated one from the Materials Project"}, "ground_state": {"method": "r²SCAN+U", "program": "our DFT code", "energy_above_hull_meV_per_atom": 0, "magnetic_order": "antiferromagnetic"}, "notes_on_the_results": {"notes": ["The remaining notes are on the crystal's structure and ground state.", "The crystal's relaxation began in space group Pbam with 36 atoms in the primitive cell, and didn't keep that symmetry.", "The electrons with a U may settle in several states, and this is the lowest that a search found in this cell."]}, "run_times": {"this_property": ["Our DFT code, r²SCAN+U single point with density of states (72 atoms, 45 k-points, 270-point k-mesh for the density of states, spin-polarised): 16 min on 16 vCPUs (AMD EPYC)."]}}